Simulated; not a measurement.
{"formula": "BaGe4O9", "space_group": "P321", "property": "point defect", "of": {"defect": "Ba vacancy"}, "method": {"name": "r²SCAN supercell at one k-point, searched from several starting structures in PBEsol, corrected for its size, and set against HSE06's band edges", "program": "VASP 6.6.1, with our DFT code for the band edges and the permittivity, and pydefect 0.10.1 for the correction"}, "notes": ["Charges from +2 to −2 were calculated, in a supercell of 84 atoms whose images lie 9.5 Å apart. There, at one mean-value k-point, away from Γ, VASP relaxed 33 defect structures with PBEsol, and then, with r²SCAN, the best at each charge that the defect held. A relaxation stops, often at its first step in the second functional, once it is predicted to gain under 4 meV more in the first or 8 meV in the second, and that gain is counted. One that runs out of steps may have up to 50 meV left. The size correction (after Kumagai and Oba) uses a static permittivity of 9.8 to 12.0 by axis.", "Only the nearest neighbours are listed, so longer bonds may be left out.", "The remaining notes are on the crystal's structure and ground state.", "The gap in r²SCAN is typically 20 to 30% too narrow, by our tests."], "caution": "Some of these results are doubtful; see the notes after them.", "values": {"stable_charges": null, "transition_levels": null, "formation_energy_with_fermi_level_at_valence_band_top_eV": null, "formation_energy_with_fermi_level_in_mid_gap_eV": null}, "structure": {"cell": {"a": 11.649, "c": 4.755}, "sites": [["Ba", "3e", 0.332, 0, 0], ["Ge", "1a", 0, 0, 0], ["Ge", "2d", "1/3", "2/3", 0.1011], ["Ge", "3f", 0.821, 0, 0.5], ["Ge", "6g", 0.1498, 0.6625, 0.5916], ["O", "3f", 0.5179, 0, 0.5], ["O", "6g", 0.0636, 0.1518, 0.2352], ["O", "6g", 0.1115, 0.7868, 0.6916], ["O", "6g", 0.182, 0.5885, 0.8752], ["O", "6g", 0.2502, 0.5137, 0.3256]], "relaxed_in": "r²SCAN", "starting_structure": "a calculated one from the Materials Project"}, "ground_state": {"method": "r²SCAN", "program": "our DFT code", "energy_above_hull_meV_per_atom": 0, "magnetic_order": "none"}, "notes_on_the_results": {"notes": ["The perfect crystal gains by a distortion that a defect or a carrier set off in another calculation, so it is probably unstable at 0 K, and these numbers are for the undistorted form.", "The band edges are HSE06's, by our DFT code, 5.2 eV apart. Aligned by the mean electrostatic potential, HSE06's valence-band top lies 0.82 eV below r²SCAN's, and its conduction-band bottom 0.34 eV above r²SCAN's, whose gap is 4.04 eV with the supercell's settings. Unless it is said below, a deep level stays put while those edges move, so its depth changes by that edge's shift.", "The defect's levels aren't settled, since at a charge of −1 a run didn't finish or didn't settle, and at a charge of +2 and 0 the whole cell rearranged. Started from the same rearrangement, the perfect supercell gains nothing that matters in PBEsol, so the rearrangement is the defect's own, and reaches too far for this cell.", "The study goes on without counting those runs of the defect, so none of the numbers below is settled. As the Fermi level rises through the gap, the defect's charge goes from 0 to −1, then −2. (0/−1) isn't settled: it comes out 0.95 eV above the valence-band top and 4.25 eV below the conduction-band bottom, but would move towards the trapped hole's level by as much as that one is too deep. The crossing (0/−2) doesn't depend on that, and lies 1.45 eV above the valence-band top. (−1/−2) lies 1.96 eV above the valence-band top and 3.24 eV below the conduction-band bottom: its hole traps itself on a single O (one with 2 Ge neighbours). That comes from the closed shell's own orbital, counted from the band edge, which avoids the self-interaction that spreads such a carrier. This level moves with that edge, so HSE06's shift is no part of its depth.", "At a charge of −2, its 10 nearest O (at first 2.73 to 3.22 Å away) move by up to 0.2 Å outwards and 0.1 Å inwards. At a charge of 0, one O atom nearby moves 1.0 Å, and then has 1 O at 1.51 Å and 1 Ge at 1.83 Å, while 2 other O atoms move 0.5 Å. At a charge of −1 the defect has the trapped hole. 75% of its orbital is on one O, with 13% on another O nearby. The first O's 2 bonds to Ge, of 1.74 to 1.85 Å, lengthen by 0.10 Å. The O moves 0.25 Å relative to those neighbours. A bond forms between one Ge and one O, which close from 2.57 to 2.15 Å.", "Formation energy, not settled: 3.12 eV with the Fermi level in mid-gap (5.42 eV at the valence-band top and −2.08 eV at the conduction-band bottom), under the conditions of growth that favour the defect most, with a chemical potential, counted from the element at 0 K, of −6.44 eV for Ba, in equilibrium with O₂ gas at 1000 K and 1 bar and solid GeO₂ from the Materials Project. Under the conditions that favour it least, it costs 2.36 eV more. Where the energy is below zero, the defect would form until it had moved the Fermi level.", "At a charge of −1 the defect can capture an electron from the conduction-band bottom, which frees 3.24 eV. Its luminescence isn't settled, since its levels aren't, so these numbers are only for information. The atoms then move, by 4.1 amu^½ Å in mass-weighted distance, and give 1.46 eV to phonons, so the emission peaks at 1.78 eV. Of that relaxation, 0.35 eV is the correction for the cell's size, mostly for the ions' polarisation beyond it. The motion and its forces are only those within the cell. By the forces that set off that motion, the phonons' mean energy is 58 meV, and so the Huang–Rhys factor is 25. That makes the band 0.69 eV wide at half its height in the cold, and 0.76 eV at 300 K. The two states' parabolas cross 0.54 eV up, which is the classical barrier to capture without light. Any error in HSE06's gap passes into these energies.", "At a charge of +2 and 0 at least one starting structure didn't settle, or rearranged the whole cell, and is left out. At a charge of 0 or above, the vacancy's holes can bond the anions around it in many ways. So further starting structures brought those anions together, or moved one towards the empty site. The most promising new structures, if any, were also relaxed in r²SCAN, and count where it finds them clearly lower. A still lower one isn't ruled out. At a charge of +1, r²SCAN's own state would be stable. It is left out, since this method can't put a further hole's energy on the same footing as the trapped first one's, so the defect may well turn positive.", "These further numbers aren't settled. States at a charge of +2 and 0 aren't counted, since the whole cell rearranged. If they are counted, then by r²SCAN's own states, at +2, +1, 0 and −2, without the trapped one, (+2/−2) lies 1.52 eV above the valence-band top, and the uncounted state at a charge of 0 misses being stable by 0.17 eV."], "on_the_method": {"known_error": "This sort of defect wasn't checked systematically, but donors' levels deeper than 0.1 eV were 0.4 eV from measured ones on average, and anion vacancies' 0.6 eV; formation energies were 0.5 eV off for Schottky and Frenkel pairs, nearly all in halides, and a like calculation of neutral oxygen vacancies was 0.8 eV off."}}, "run_times": {"this_property": ["Our DFT code, r²SCAN single point (42 atoms, 20 k-points): 28 s on 4 vCPUs (Intel Xeon 6975P-C).", "Our DFT code, HSE06 single point with band energies (42 atoms, 16 k-points, bands at 3 k-points): 3.6 min on 16 vCPUs (AMD EPYC).", "Our DFT code, r²SCAN single point with band energies (42 atoms, 45 k-points, bands at 4 k-points): 58 s on 4 vCPUs (Intel Xeon 6975P-C).", "Our DFT code, r²SCAN DFPT Γ-point phonons, permittivity and Born charges with their ground state (42 atoms, 20 k-points, further k-points of its own for the field's response): 2.7 min on 16 vCPUs (AMD EPYC).", "pydefect, finite-size charge corrections, 30 runs: 2 to 6 s each on 4 vCPUs, summing to 73 s.", "Its runs, timed or not, include those on the perfect crystal, and any on an element, but not those behind its hull of competing phases."]}}